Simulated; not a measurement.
{"formula": "LaCuGa", "space_group": "C2/m", "property": "optical response and colour of a metal", "method": {"name": "r²SCAN", "program": "dft", "known_error": "In our tests on 21 metals, its reflectance near 633 nm missed the measured one by 4 percentage points in the median, but by 19 to 28 in copper, TiN and AuAl₂, and in an earlier test by 38 in VN."}, "notes": ["The spectrum is that of independent particles, without local fields or spin–orbit coupling. The free electrons' damping isn't calculated, but taken as 0.1 eV. The transitions between bands are smeared by 0.1 eV, and their lifetimes, which would smooth peaks and dips, are left out.", "A reflectance is a flat surface's at normal incidence, and the colour is that of its mirror reflection in daylight. They and ε are means over polarisations. The film is free-standing and has that mean ε, and the sunlight is AM1.5G. The sphere is far smaller than the wavelength, and a value for a range is a mean over photon energy. The dip is the lowest clear local minimum from 390 to 750 nm, and its place is only rough.", "r²SCAN puts the filled d bands of Cu too high, so any transitions from them begin too low, in a true metal by some tenths of an eV. r²SCAN misplaces the f levels of La, so the transitions from or to them are unreliable.", "The lowest plasmon is taken as the first energy at which ε₁ rises through zero with an ε₂ under 2, or under 5 if that zero is sharp. The strongest peak of energy loss can lie far higher. Over 8 eV ε₁ often grazes zero, so the plasmon can be many eV wide, and another zero could have counted. Its energy hasn't been tested against measurement."], "structure": {"cell": {"a": 10.393, "b": 4.491, "c": 7.57, "beta": 132.98}, "sites": [["La", "4i", 0.0339, 0, 0.296], ["Cu", "4i", 0.3275, 0, 0.2766], ["Ga", "4i", 0.3375, 0, 0.8898]], "relaxed_in": "r²SCAN", "starting_structure": "a guess, made by putting other elements into another crystal's structure, and relaxing or resizing it with learned potentials"}, "values": {"unscreened_plasma_energy_of_free_electrons_eV": 3.37, "least_unscreened_plasma_energy_over_polarisations_eV": 2.89, "polarisation_of_plasmon_and_onset": "in the direction in which the crystal conducts best", "lowest_plasmon_eV": 12.48, "interband_onset_eV": null, "reflectance_percent": {"450 nm": 55, "550 nm": 54, "633 nm": 53, "650 nm": 52}, "permittivity_at_633_nm": {"ε1": 2.1, "ε2": 20}, "dip_in_reflectance": {"wavelength_nm": 670, "reflectance_percent": 52}, "interband_ε2": {"0.5 eV": 71, "0.75 eV": 32, "1 eV": 26, "1.25 eV": 24, "1.5 eV": 23, "2 eV": 21, "3 eV": 9.4, "5 eV": 8.1}, "colour_CIELAB": {"L*": 79, "a*": -1, "b*": 0, "C*": 1}, "sunlight_absorbed_by_an_opaque_piece_percent": 44, "daylight_through_a_10_nm_film_percent": 23, "width_of_hyperbolic_range_eV": 0.0, "absorption_of_a_small_sphere_in_water_um2_per_um3": {"400 to 700 nm": 18, "700 to 1350 nm": 6.0}, "mean_interband_ε2_from_800_to_2500_nm": 31}, "ground_state": {"method": "r²SCAN", "program": "dft", "energy_above_hull_meV_per_atom": 29, "magnetic_order": "none"}, "notes_on_the_results": {"notes": ["The free electrons' plasma energy is 3.37 eV (3.7 at 13° from a, 3.5 along b and 2.9 at 30° from c). The plasmon is given for light polarised in the direction in which the crystal conducts best. That polarisation's ε₁ first rises through zero at 1.50 eV, but with an ε₂ of 23 that is too damped to count as a plasmon. The lowest zero that is sharp, or has little loss, is the plasmon at 12.48 eV.", "Up to 8 eV, the mean ε₂ of the transitions between bands has a local peak of 11 at 4.3 eV. For light polarised in the direction in which the crystal conducts best, the ε₂ of the transitions between bands is already over 1 at 0.3 eV, the lowest energy that is looked at, so no onset is given. A clear window, in which it stays under 1 just above the plasmon, is looked for only where the plasmon lies under 5 eV.", "At 633 nm, by axis, ε is −0.92 + 22i at 16° from a, 0.69 + 17i along b and 6.4 + 22i at 59° from c. Depending on the polarisation, the reflectance runs from 50 to 56%, a contrast of 6 points.", "The absorption of a small sphere of it in water has no strong, clear peak between 0.5 and 5 eV, but rises to 64 μm² per μm³ by 5 eV. The sphere's plasmon needs ε₁ near −3.5 and a small ε₂.", "From 0.72 eV to 2.25 eV, ε₁ is negative for one polarisation and positive for another, and that is the widest of several such stretches. But to count as hyperbolic it has to be larger in size than ε₂ in both, and no such range is 0.05 eV wide. Within that stretch it comes nearest at 1.00 eV, where ε is −7.8 + 26i along b and 7.7 + 26i at 29° from c."]}, "run_times": {"this_property": ["r²SCAN single point with independent-particle optics (6 atoms, 500 k-points, 250-point k-mesh for the optics, 106 bands, k·p interpolation between the k-points): 74 s on 4 vCPUs (AMD EPYC)."]}}